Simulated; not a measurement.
{"series": "direct exchange between the top two layers, as the strain changes (dopant: C; crystal: Si; face: (001)-2×1; cover: H)", "what_changes": "the strain", "about": "These values are gathered from the members' own records, and the series may have further members that aren't given here. A pair of members is compared in the methods that have both. The methods disagree on it if two put it in opposite orders, each by more than any stated margin, and it's otherwise too close to tell if one is within that margin. Signs are counted likewise. A percentage is null where the mean size is within the margin. Agreement between methods doesn't show that they're right.", "quantities": [{"quantity": "the barrier from the lowest earlier minimum on the surface to the saddle, in eV", "methods_and_checks": ["Plane-wave PAW DFT on slabs in the DFT code, with no zero-point terms. A learned potential proposed the structures, r²SCAN+rVV10 converged them, and any other method is a single point on those. This sort of step hasn't been checked against measurements. Where 17 of our saddles' energies from the gas were set against experiments, mostly for small molecules on silicon and metals, r²SCAN+rVV10 was off by 0.38 eV on average (70% of their mean size), and too low in 16. On the same structures the error was 0.30 eV (55%) in rev-vdW-DF2, 0.28 eV (51%) in RPBE. RPBE has no dispersion term, so can put a state that dispersion binds, as it does a large adsorbed molecule, far too high. The methods' agreement is therefore also counted without it. A value “on a cluster” is a hybrid's on the slab, corrected to the named method on a cluster that is cut from it, and so isn't independent of that hybrid's."], "members": [{"member": "strained by −3.0% in its plane", "r²SCAN+rVV10": 3.26, "HSE06-D3(BJ)": 3.23, "rev-vdW-DF2": 3.02, "RPBE": 3.03, "ωB97M-V on a cluster": 3.4}, {"member": "strained by −1.5% in its plane", "note": "Its own record lists a doubt.", "r²SCAN+rVV10": 3.14, "HSE06-D3(BJ)": 3.09, "rev-vdW-DF2": 2.91, "RPBE": 2.92, "ωB97M-V on a cluster": 3.26}, {"member": "none", "note": "Its own record lists a doubt.", "r²SCAN+rVV10": 3.01, "HSE06-D3(BJ)": 2.94, "rev-vdW-DF2": 2.78, "RPBE": 2.8}, {"member": "strained by +1.5% in its plane", "r²SCAN+rVV10": 2.94, "HSE06-D3(BJ)": 3.01, "rev-vdW-DF2": 2.95, "RPBE": 2.99}, {"member": "strained by +3.0% in its plane", "note": "Its own record lists a doubt.", "r²SCAN+rVV10": 2.57, "HSE06-D3(BJ)": 2.64, "rev-vdW-DF2": 2.61, "RPBE": 2.64}], "agreement": {"margin": 0.03, "all methods but RPBE and ωB97M-V on a cluster": {"on_each_member's_sign": {"agree": 5, "disagree": 0}, "on_each_pair's_order": {"agree": 8, "disagree": 2}}, "all methods": {"on_each_member's_sign": {"agree": 5, "disagree": 0}, "on_each_pair's_order": {"agree": 8, "disagree": 2}}, "HSE06-D3(BJ) against r²SCAN+rVV10": {"on_each_member's_sign": {"agree": 5, "disagree": 0}, "on_each_pair's_order": {"agree": 9, "disagree": 1}, "mean_difference": -0.002, "mean_absolute_difference_as_percent_of_the_mean_size": 1.9, "mean_absolute_difference_in_changes_between_members_as_percent_of_their_mean_size": 25.3}, "rev-vdW-DF2 against r²SCAN+rVV10": {"on_each_member's_sign": {"agree": 5, "disagree": 0}, "on_each_pair's_order": {"agree": 8, "disagree": 2}, "mean_difference": -0.13, "mean_absolute_difference_as_percent_of_the_mean_size": 5.0, "mean_absolute_difference_in_changes_between_members_as_percent_of_their_mean_size": 50.6}, "RPBE against r²SCAN+rVV10": {"on_each_member's_sign": {"agree": 5, "disagree": 0}, "on_each_pair's_order": {"agree": 8, "disagree": 2}, "mean_difference": -0.108, "mean_absolute_difference_as_percent_of_the_mean_size": 5.2, "mean_absolute_difference_in_changes_between_members_as_percent_of_their_mean_size": 55.1}, "ωB97M-V on a cluster against r²SCAN+rVV10": {"on_each_member's_sign": {"agree": 2, "disagree": 0}, "on_each_pair's_order": {"agree": 1, "disagree": 0}, "mean_difference": 0.13, "mean_absolute_difference_as_percent_of_the_mean_size": 4.1, "mean_absolute_difference_in_changes_between_members_as_percent_of_their_mean_size": 16.7}}}, {"quantity": "the largest rise on the whole way from the reactants to the products, any desorption included, in eV", "methods_and_checks": ["Plane-wave PAW DFT on slabs in the DFT code, with no zero-point terms. A learned potential proposed the structures, r²SCAN+rVV10 converged them, and any other method is a single point on those. This sort of step hasn't been checked against measurements. Where 17 of our saddles' energies from the gas were set against experiments, mostly for small molecules on silicon and metals, r²SCAN+rVV10 was off by 0.38 eV on average (70% of their mean size), and too low in 16. On the same structures the error was 0.30 eV (55%) in rev-vdW-DF2, 0.28 eV (51%) in RPBE. RPBE has no dispersion term, so can put a state that dispersion binds, as it does a large adsorbed molecule, far too high. The methods' agreement is therefore also counted without it. A value “on a cluster” is a hybrid's on the slab, corrected to the named method on a cluster that is cut from it, and so isn't independent of that hybrid's."], "members": [{"member": "strained by −3.0% in its plane", "r²SCAN+rVV10": 3.26, "HSE06-D3(BJ)": 3.23, "rev-vdW-DF2": 3.02, "RPBE": 3.03, "ωB97M-V on a cluster": 3.4}, {"member": "strained by −1.5% in its plane", "note": "Its own record lists a doubt.", "r²SCAN+rVV10": 3.14, "HSE06-D3(BJ)": 3.09, "rev-vdW-DF2": 2.91, "RPBE": 2.92, "ωB97M-V on a cluster": 3.26}, {"member": "none", "note": "Its own record lists a doubt.", "r²SCAN+rVV10": 3.01, "HSE06-D3(BJ)": 2.94, "rev-vdW-DF2": 2.78, "RPBE": 2.8}, {"member": "strained by +1.5% in its plane", "r²SCAN+rVV10": 2.94, "HSE06-D3(BJ)": 3.01, "rev-vdW-DF2": 2.95, "RPBE": 2.99}, {"member": "strained by +3.0% in its plane", "note": "Its own record lists a doubt.", "r²SCAN+rVV10": 2.57, "HSE06-D3(BJ)": 2.64, "rev-vdW-DF2": 2.61, "RPBE": 2.64}], "agreement": {"margin": 0.03, "all methods but RPBE and ωB97M-V on a cluster": {"on_each_member's_sign": {"agree": 5, "disagree": 0}, "on_each_pair's_order": {"agree": 8, "disagree": 2}}, "all methods": {"on_each_member's_sign": {"agree": 5, "disagree": 0}, "on_each_pair's_order": {"agree": 8, "disagree": 2}}, "HSE06-D3(BJ) against r²SCAN+rVV10": {"on_each_member's_sign": {"agree": 5, "disagree": 0}, "on_each_pair's_order": {"agree": 9, "disagree": 1}, "mean_difference": -0.002, "mean_absolute_difference_as_percent_of_the_mean_size": 1.9, "mean_absolute_difference_in_changes_between_members_as_percent_of_their_mean_size": 25.3}, "rev-vdW-DF2 against r²SCAN+rVV10": {"on_each_member's_sign": {"agree": 5, "disagree": 0}, "on_each_pair's_order": {"agree": 8, "disagree": 2}, "mean_difference": -0.13, "mean_absolute_difference_as_percent_of_the_mean_size": 5.0, "mean_absolute_difference_in_changes_between_members_as_percent_of_their_mean_size": 50.6}, "RPBE against r²SCAN+rVV10": {"on_each_member's_sign": {"agree": 5, "disagree": 0}, "on_each_pair's_order": {"agree": 8, "disagree": 2}, "mean_difference": -0.108, "mean_absolute_difference_as_percent_of_the_mean_size": 5.2, "mean_absolute_difference_in_changes_between_members_as_percent_of_their_mean_size": 55.1}, "ωB97M-V on a cluster against r²SCAN+rVV10": {"on_each_member's_sign": {"agree": 2, "disagree": 0}, "on_each_pair's_order": {"agree": 1, "disagree": 0}, "mean_difference": 0.13, "mean_absolute_difference_as_percent_of_the_mean_size": 4.1, "mean_absolute_difference_in_changes_between_members_as_percent_of_their_mean_size": 16.7}}}, {"quantity": "the reaction energy, in eV", "methods_and_checks": ["Plane-wave PAW DFT on slabs in the DFT code, with no zero-point terms. A learned potential proposed the structures, r²SCAN+rVV10 converged them, and any other method is a single point on those. This sort of step hasn't been checked against measurements. Where 17 of our saddles' energies from the gas were set against experiments, mostly for small molecules on silicon and metals, r²SCAN+rVV10 was off by 0.38 eV on average (70% of their mean size), and too low in 16. On the same structures the error was 0.30 eV (55%) in rev-vdW-DF2, 0.28 eV (51%) in RPBE. RPBE has no dispersion term, so can put a state that dispersion binds, as it does a large adsorbed molecule, far too high. The methods' agreement is therefore also counted without it. A value “on a cluster” is a hybrid's on the slab, corrected to the named method on a cluster that is cut from it, and so isn't independent of that hybrid's."], "members": [{"member": "strained by −3.0% in its plane", "r²SCAN+rVV10": -0.19, "HSE06-D3(BJ)": -0.24, "rev-vdW-DF2": -0.14, "RPBE": -0.22, "ωB97M-V on a cluster": -0.12}, {"member": "strained by −1.5% in its plane", "note": "Its own record lists a doubt.", "r²SCAN+rVV10": -0.32, "HSE06-D3(BJ)": -0.37, "rev-vdW-DF2": -0.27, "RPBE": -0.35, "ωB97M-V on a cluster": -0.25}, {"member": "none", "note": "Its own record lists a doubt.", "r²SCAN+rVV10": -0.45, "HSE06-D3(BJ)": -0.5, "rev-vdW-DF2": -0.38, "RPBE": -0.46, "ωB97M-V on a cluster": -0.38}, {"member": "strained by +1.5% in its plane", "r²SCAN+rVV10": -0.57, "HSE06-D3(BJ)": -0.61, "rev-vdW-DF2": -0.49, "RPBE": -0.57, "ωB97M-V on a cluster": -0.49}, {"member": "strained by +3.0% in its plane", "note": "Its own record lists a doubt.", "r²SCAN+rVV10": -0.67, "HSE06-D3(BJ)": -0.72, "rev-vdW-DF2": -0.59, "RPBE": -0.67, "ωB97M-V on a cluster": -0.6}], "agreement": {"margin": 0.03, "all methods but RPBE and ωB97M-V on a cluster": {"on_each_member's_sign": {"agree": 5, "disagree": 0}, "on_each_pair's_order": {"agree": 10, "disagree": 0}}, "all methods": {"on_each_member's_sign": {"agree": 5, "disagree": 0}, "on_each_pair's_order": {"agree": 10, "disagree": 0}}, "HSE06-D3(BJ) against r²SCAN+rVV10": {"on_each_member's_sign": {"agree": 5, "disagree": 0}, "on_each_pair's_order": {"agree": 10, "disagree": 0}, "mean_difference": -0.048, "mean_absolute_difference_as_percent_of_the_mean_size": 10.9, "mean_absolute_difference_in_changes_between_members_as_percent_of_their_mean_size": 1.7}, "rev-vdW-DF2 against r²SCAN+rVV10": {"on_each_member's_sign": {"agree": 5, "disagree": 0}, "on_each_pair's_order": {"agree": 10, "disagree": 0}, "mean_difference": 0.066, "mean_absolute_difference_as_percent_of_the_mean_size": 15.0, "mean_absolute_difference_in_changes_between_members_as_percent_of_their_mean_size": 7.4}, "RPBE against r²SCAN+rVV10": {"on_each_member's_sign": {"agree": 5, "disagree": 0}, "on_each_pair's_order": {"agree": 10, "disagree": 0}, "mean_difference": -0.014, "mean_absolute_difference_as_percent_of_the_mean_size": 3.2, "mean_absolute_difference_in_changes_between_members_as_percent_of_their_mean_size": 7.4}, "ωB97M-V on a cluster against r²SCAN+rVV10": {"on_each_member's_sign": {"agree": 5, "disagree": 0}, "on_each_pair's_order": {"agree": 10, "disagree": 0}, "mean_difference": 0.072, "mean_absolute_difference_as_percent_of_the_mean_size": 16.4, "mean_absolute_difference_in_changes_between_members_as_percent_of_their_mean_size": 1.7}}}]}